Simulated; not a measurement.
{"series": "Binding of C₅H₇O₂⁻, to give Cu(II) with n × acetylacetonate, at a net charge of +2 − n", "what_changes": "the number of ligands, n", "about": "These values are gathered from the members' own records, and the series may have further members that aren't given here. A pair of members is compared in the methods that have both. The methods disagree on it if two put it in opposite orders, each by more than any stated margin, and it's otherwise too close to tell if one is within that margin. Signs are counted likewise. A percentage is null where the mean size is within the margin. Agreement between methods doesn't show that they're right.", "quantities": [{"quantity": "log₁₀ K of binding, with 12 outer waters", "methods_and_checks": ["Single points in def2-TZVPD and SMD water, with any CCSD(T) in a local approximation (DLPNO) and near its basis limit, on B3LYP-D4's structures and vibrations of the lowest forms that a learned potential proposed, at 25 °C. Any CCSD(T) has ωB97M-V's outer waters. All methods share their arrangements, which scatter by about 6 kJ/mol a solute, so small differences between members may be chance. Against 553 binding constants that were measured, or follow from measured constants, ωB97M-V's values with 12 outer waters were 2.5 powers of ten off on average (50% of their mean size), with a mean error of +1.8. The other methods' average misses were: PBE0-D3(BJ) 3.3, r²SCAN-D4 2.9, CCSD(T) 2.5 (on 131). Between like-charged cases that differ only in the ion or the ligand, the 2741 changes were off by 67% of their measured mean size, and 92% of the 1754 of a power of ten or more had the right sign. Within one oxidation state, the 2708 changes were off by 67% of their measured mean size, and 92% of the 1736 of a power of ten or more had the right sign. The check of ωB97M-V, whose marks were 2 powers of ten, 50% and 85%, was missed."], "members": [{"member": "n = 1", "note": "[Cu(H₂O)₆]²⁺ + C₅H₇O₂⁻ ⇌ [Cu(C₅H₇O₂)(H₂O)₄]⁺ + 2 H₂O.", "ωB97M-V": 11.8, "PBE0-D3(BJ)": 12.9, "r²SCAN-D4": 13.4}, {"member": "n = 2", "note": "[Cu(C₅H₇O₂)(H₂O)₄]⁺ + C₅H₇O₂⁻ ⇌ [Cu(C₅H₇O₂)₂(H₂O)] + 3 H₂O.", "ωB97M-V": 9.4, "PBE0-D3(BJ)": 11.6, "r²SCAN-D4": 10.7}], "agreement": {"margin": 0.5, "all methods": {"on_each_member's_sign": {"agree": 2, "disagree": 0}, "on_each_pair's_order": {"agree": 1, "disagree": 0}}, "PBE0-D3(BJ) against ωB97M-V": {"on_each_member's_sign": {"agree": 2, "disagree": 0}, "on_each_pair's_order": {"agree": 1, "disagree": 0}, "mean_difference": 1.65, "mean_absolute_difference_as_percent_of_the_mean_size": 15.6, "mean_absolute_difference_in_changes_between_members_as_percent_of_their_mean_size": 45.8}, "r²SCAN-D4 against ωB97M-V": {"on_each_member's_sign": {"agree": 2, "disagree": 0}, "on_each_pair's_order": {"agree": 1, "disagree": 0}, "mean_difference": 1.45, "mean_absolute_difference_as_percent_of_the_mean_size": 13.7, "mean_absolute_difference_in_changes_between_members_as_percent_of_their_mean_size": 12.5}}}, {"quantity": "log₁₀ K of binding, with no outer waters", "methods_and_checks": ["Single points in def2-TZVPD and SMD water, with any CCSD(T) in a local approximation (DLPNO) and near its basis limit, on B3LYP-D4's structures and vibrations of the lowest forms that a learned potential proposed, at 25 °C. Each species' form was chosen by ωB97M-V, allowing for outer waters, and so needn't be its lowest without them, or in another method. Against 553 binding constants that were measured, or follow from measured constants, ωB97M-V's values with no outer waters were 9.3 powers of ten off on average (185% of their mean size), with a mean error of +9.3. The other methods' average misses were: PBE0-D3(BJ) 10.0, r²SCAN-D4 10.1, LC-ωPBE-D3(BJ) 10.4, CCSD(T) 9.1 (on 188). Between like-charged cases that differ only in the ion or the ligand, the 2741 changes were off by 121% of their measured mean size, and 93% of the 1754 of a power of ten or more had the right sign. Within one oxidation state, the 2708 changes were off by 120% of their measured mean size, and 93% of the 1736 of a power of ten or more had the right sign. The check of ωB97M-V, whose marks were 2 powers of ten, 50% and 85%, was missed."], "members": [{"member": "n = 1", "note": "[Cu(H₂O)₆]²⁺ + C₅H₇O₂⁻ ⇌ [Cu(C₅H₇O₂)(H₂O)₄]⁺ + 2 H₂O.", "ωB97M-V": 20.0, "PBE0-D3(BJ)": 20.6, "r²SCAN-D4": 22.3, "LC-ωPBE-D3(BJ)": 21.6}, {"member": "n = 2", "note": "[Cu(C₅H₇O₂)(H₂O)₄]⁺ + C₅H₇O₂⁻ ⇌ [Cu(C₅H₇O₂)₂(H₂O)₂] + 2 H₂O.", "ωB97M-V": 14.0, "PBE0-D3(BJ)": 14.0, "r²SCAN-D4": 14.6, "LC-ωPBE-D3(BJ)": 14.9}], "agreement": {"margin": 0.5, "all methods": {"on_each_member's_sign": {"agree": 2, "disagree": 0}, "on_each_pair's_order": {"agree": 1, "disagree": 0}}, "PBE0-D3(BJ) against ωB97M-V": {"on_each_member's_sign": {"agree": 2, "disagree": 0}, "on_each_pair's_order": {"agree": 1, "disagree": 0}, "mean_difference": 0.3, "mean_absolute_difference_as_percent_of_the_mean_size": 1.8, "mean_absolute_difference_in_changes_between_members_as_percent_of_their_mean_size": 10.0}, "r²SCAN-D4 against ωB97M-V": {"on_each_member's_sign": {"agree": 2, "disagree": 0}, "on_each_pair's_order": {"agree": 1, "disagree": 0}, "mean_difference": 1.45, "mean_absolute_difference_as_percent_of_the_mean_size": 8.5, "mean_absolute_difference_in_changes_between_members_as_percent_of_their_mean_size": 28.3}, "LC-ωPBE-D3(BJ) against ωB97M-V": {"on_each_member's_sign": {"agree": 2, "disagree": 0}, "on_each_pair's_order": {"agree": 1, "disagree": 0}, "mean_difference": 1.25, "mean_absolute_difference_as_percent_of_the_mean_size": 7.4, "mean_absolute_difference_in_changes_between_members_as_percent_of_their_mean_size": 11.7}}}, {"quantity": "the product's shortest bond from the centre to that ligand, in Å", "methods_and_checks": ["B3LYP-D4 in C-PCM water, with no outer waters. Each species' form was chosen by ωB97M-V, allowing for outer waters, and so needn't be its lowest without them, or in another method."], "members": [{"member": "n = 1", "note": "In [Cu(C₅H₇O₂)(H₂O)₄]⁺.", "B3LYP-D4": 1.937}, {"member": "n = 2", "note": "In [Cu(C₅H₇O₂)₂(H₂O)₂].", "B3LYP-D4": 1.966}]}]}